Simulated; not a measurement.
{"formula": "BiFeO3", "space_group": "P4mm", "property": "pair of antisites", "of": {"defect": "Bi and Fe on each other's sites", "charge": 0}, "method": {"name": "r²SCAN+U (U = 2.5 eV on Fe) supercell, relaxed in a fixed cell", "program": "dft", "known_error": "It wasn't checked against measurement; in seven tests a larger cell changed it by up to 0.34 eV, and may change it by more where the two atoms aren't neighbours or leave their sites."}, "notes": ["Only the neutral defect was calculated, though in a crystal with a gap a charged one may cost less.", "The values leave out spin–orbit coupling.", "The remaining notes are on the crystal's structure and ground state.", "In our tests on oxides, the gap in r²SCAN with a U missed measured ones by 0.5 eV on average, and was about as often too wide as too narrow.", "With spin–orbit coupling a gap in r²SCAN+U is usually too narrow, so it needn't be nearer the real one than the gap without.", "r²SCAN+U can choose the wrong magnetic order, or give one to a crystal that really has none."], "values": {"energy_to_exchange_two_nearby_atoms_eV": null}, "structure": {"cell": {"a": 3.721, "c": 4.788}, "sites": [["Bi", "1a", 0, 0, 0], ["Fe", "1b", 0.5, 0.5, 0.4299], ["O", "1b", 0.5, 0.5, 0.8123], ["O", "2c", 0.5, 0, 0.2826]], "relaxed_in": "r²SCAN+U (U = 2.5 eV on Fe)", "starting_structure": "a calculated one from the Open Quantum Materials Database"}, "ground_state": {"method": "r²SCAN+U", "program": "dft", "energy_above_hull_meV_per_atom": 19, "magnetic_order": "antiferromagnetic"}, "notes_on_the_results": {"notes": ["Its energy isn't settled. The crystal itself has a lower form, into which the defect lets it relax. With both atoms back on their own sites, the supercell of 80 atoms relaxes to 7 meV per atom under the crystal, or 0.59 eV in all. There Bi has moved furthest, by 0.26 Å, and to within 0.1 Å the space group is Cmc2_1. In a supercell of 80 atoms that repeats every 10.5 Å, the calculation gave 1.95 eV for the exchange of Bi–Fe (3.79 Å). The swap is set against the supercell relaxed without it, which lies 0.59 eV under the undistorted crystal. A lone swap's energy in this crystal may be very different, so nothing here counts as a value. A learned potential (PET-OMat) finds the crystal itself ready to distort, as DFT does, so DFT started from the undistorted crystal. Other minima weren't looked for, and one may be lower.", "The remaining notes are on the crystal's structure and ground state.", "Another structure of this formula, a measured one (COD 2102909) in space group R3c, lies 15 meV per atom below the crystal."]}, "run_times": {"this_property": ["The learned potential PET-OMat, relaxations of a supercell with an antisite pair (80 atoms, 2 defect positions): 79 s on 16 vCPUs (AMD EPYC).", "r²SCAN+U relaxation in a fixed cell, 4 runs (80 atoms, 9 k-points, spin-polarised): from 1.8 min (5 steps) to 6.7 min (15 steps) on 16 vCPUs (AMD EPYC), summing to 16 min.", "r²SCAN+U single point, 4 runs (80 atoms, spin-polarised): from 59 s (9 k-points) to 1.9 min (16 k-points) on 16 vCPUs (AMD EPYC), summing to 5.7 min.", "r²SCAN+U single point, 2 runs (10 atoms, spin-polarised): 9 s (72 k-points) and 13 s (128 k-points) on 4 vCPUs (AMD EPYC).", "Together these used 6.3 vCPU-hours.", "Its runs, timed or not, include those on the perfect crystal."]}}